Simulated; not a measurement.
{"property": "capture of carriers at a defect's level", "host": "hexagonal La₂O₃", "formula": "La2O3", "space_group": "P-3m1", "defect": "Fe on a site of La", "symbol": "Fe_La", "level": "(+2/+1)", "series": ["Capture at the levels of Fe_La in hexagonal La₂O₃", "Capture at the (+2/+1) level of Fe_La in hexagonal La₂O₃, alone and with a neighbouring defect", "Capture at the (+2/+1) level of defects on a site of La in hexagonal La₂O₃", "Capture at the (+2/+1) level of Fe on a cation's site, in several hosts"], "method": "Every value is calculated by DFT, and not measured, in our plane-wave PAW DFT code. Each is under its method's name: the screened hybrid HSE06; DD-r²SCAN, which is r²SCAN with a share of 1/ε∞ = 0.225 of unscreened exact exchange; the middle-range hybrid HISS; or plain r²SCAN, whose gap is too narrow. The cell has 120 sites, on r²SCAN's lattice, with one mean-value k-point and smooth cutoffs centred on 510 eV (HSE06 and HISS) and 540 eV (DD-r²SCAN and r²SCAN). Each charge's start came from a search of many sites, shapes and spins in r²SCAN and HSE06. HSE06 relaxed those starts. To find two states that a downhill path joins, one charge's structure is then given the other charge and relaxed. Each method relaxed both states at those spins, and followed each along the line through the minima, with closed shells kept unpolarised. Lower electronic states were searched for at both minima's structures, and not at the other points. The points take a looser SCF tolerance than the default, which moved a test's energy by under 0.2 meV. Where the carrier leaves its orbital on the defect, the difference of the two curves is extended as a straight line. Levels have Kumagai and Oba's correction (Phys. Rev. B 89, 195205), and count from that method's own band edges. The ions beyond the cell are added, as a second vibration that a point charge displaces, to the relaxation energies, Huang–Rhys factors, light, barriers and cross-sections. Cross-sections follow Alkauskas, Yan and Van de Walle (Phys. Rev. B 90, 075202), on each method's anharmonic curves. All take HSE06's electron–phonon coupling with the bands within 26 meV of the edge, uncorrected for the cell's charge, and a point charge's Sommerfeld factor at HSE06's harmonic mean mass. That analysis is by our own code. There is no spin–orbit coupling, dispersion term, vibrational entropy or narrowing of the gap by vibrations.", "lab_check": {"result": "This kind missed most of the marks that were set before it was compared with measurements. Only its levels passed. The figures are HSE06's, mostly for Si, Ge and GaN, and no gate oxide or silicon nitride was checked.", "levels": "Passed in HSE06 and DD-r²SCAN, and missed in the other two. 55 of 57 were found, and missed by 0.13 eV on average (10% of the gap), and by up to 0.67. DD-r²SCAN's missed by 0.13, HISS's by 0.18 and r²SCAN's by 0.28. Differences within a host missed by 0.14 eV, which is 90% of their mean size, though those over 0.2 eV had the right sign in 93% of pairs. The only three in oxides (Ga₂O₃ and ZnO) were all about 0.4 eV too shallow (34 to 71% of their depth). HSE06's gaps of GaN and AlN are 8% too narrow, and the other hybrids' 5 to 16% too wide. Oxides' gaps may be further off.", "relaxation_energies": "Missed. 20 were too large by 0.17 eV on average (53% of the measured mean), as an offset and not a factor, and the other hybrids' were larger still. In GaN about 0.07 eV of that comes from how the measured ones are defined. Changes within a host were good to 28%, and those over 0.1 eV had the right sign in 96% of pairs. Ten phonon energies were 37% too low, largely as they leave out the ions beyond the cell.", "light": "Missed. All 16 energies were too low, by 0.45 eV on average (17%; DD-r²SCAN's missed by 12% and HISS's by 11%) and by up to 1.3 in ZnO, though changes over 0.2 eV within a host all had the right sign. Ten widths in GaN were within 11% on average, but their order was unreliable.", "cross_sections": "Missed badly. 30 of 44 got a value. The 16 that release under three times their relaxation energy were off by a median factor of 10, and by up to 10⁵. The other 14 were off by a median factor of about 6,000, and by up to 10¹⁰ or more, nearly all too low, as were all 7 at attractive centres.", "barriers": "Missed. The cross-sections' own had a value for only 11, which missed by 0.02 eV on average, or as much as their size. Of the 16 classical barriers on the curves, 8 were under 0.1 eV, and the rest were 0.12 to 2.3 eV. So a high barrier or a small cross-section here doesn't show that the real capture is slow."}, "known_error": "A random sample, of 69 levels of 25 defects, was repeated in HSE06 in a cell about twice as large, at one k-point. In gaps over 2 eV the levels moved by 0.3% of the gap on average, the relaxation energies by 1.5% of their mean and the barriers by 5% of theirs. In narrower gaps those were 1.3%, 7% and 27%, the last mostly in a few cases. Cross-sections typically moved under twofold, but at worst by over 10⁵ (in Ge). By the later, fuller set of those repeats, about one in nine distances between the minima, and one in seven Huang–Rhys factors, moved by 10% or more. Searching 26 crossings in all coordinates changed their barriers by about 20% of their mean, and lowered 5 by over 0.1 eV. In a small cell, VASP's HSE06 repeated 172 sums of the two relaxation energies to 0.3% of their mean in the wider gaps, and to 0.5% in the narrower. In one more it ended in another electronic state, and was 55% higher. A barrier that rests on an extended curve is rough. Searching 47 defects again, with three times the random moves, found a state that was over 0.1 eV lower at 5 of their 154 stable charges (3%), all in oxides.", "definitions": "Q is the mass-weighted distance along the straight line from the higher charge's minimum (x = 0) to the lower's (x = 1). A charge's relaxation energy is its energy at the other's structure above its own minimum. Its phonon energy is from the cell's curvature along Q about that minimum, and its Huang–Rhys factor counts the phonons in its relaxation. A barrier on the curves is the least classical energy at which the two states meet, with the carrier at its band's edge. Tunnelling or a crossing off the line can make a real activation energy far lower, and a repulsive centre's field adds to it. Marcus's is (released − λ)²/4λ, for the mean relaxation energy λ, where the two are within twofold. A capture is inverted if it releases more than the final charge's relaxation energy. Light's energies are vertical ones, between the level and that band's edge. They're given where they lie in the gap and both charges keep the carrier on the defect, and don't show that it glows. A width is at half height, for a Gaussian. It takes one vibration along the line for all those in the cell, and so is narrower than they would give wherever soft and stiff ones both take part. A cross-section is for direct capture by many phonons alone, into one final structure, and is the coefficient over √(3kT/m), with the density-of-states mass. It leaves out capture through excited or hydrogen-like states, other vibrations, Auger capture and light, so a real one can be far larger. The carrier is taken to be in its band, though many oxides trap holes by themselves. A host's atom between the sites, with an empty site beside it, has sometimes just swung aside by about 1 Å, with its bonds whole. A small v is a vacancy.", "notes_with_values_in_HSE06_unless_they_name_another_method": ["In this host HSE06 traps a hole with no defect, about 0.29 eV from its band's edge. So a defect binds one only by as much as its level is deeper than that.", "Some of these results are doubtful; see the notes after them."], "band_gap_eV": {"HSE06": 5.24, "DD-r²SCAN": 6.03, "HISS": 5.89, "r²SCAN": 4.23}, "level_above_valence_band_eV": {"HSE06": 0.63, "DD-r²SCAN": 1.15, "HISS": 1.13, "r²SCAN": 0.05}, "distance_between_the_minima_u½Å": {"HSE06": 6.11, "DD-r²SCAN": 5.62, "HISS": 5.22, "r²SCAN": 5.67}, "longest_move_of_an_atom_Å": {"HSE06": 0.75, "DD-r²SCAN": 0.68, "HISS": 0.59, "r²SCAN": 0.75}, "part_of_each_relaxation_energy_from_ions_beyond_the_cell_eV": 0.31, "states": [{"charge": 2, "net_spin_μB": 7, "structure_in_HSE06": "One Fe lies 0.55 Å from a 7-fold site of La, with 4 O at 1.91 Å. Of the host's other atoms, these have drawn together: La–O from 3.68 to 2.85 Å. Of the host's other atoms, these have drawn apart: La–O from 2.45 to 3.62 Å.", "relaxation_is_a_rough_one_from_an_extended_curve_in": "HSE06 and r²SCAN", "relaxation_energy_eV": {"HSE06": 1.04, "DD-r²SCAN": 1.08, "HISS": 1.13, "r²SCAN": 0.71}, "phonon_energy_meV": {"HSE06": 16, "DD-r²SCAN": 16, "HISS": 17, "r²SCAN": 15}, "Huang_Rhys_factor": {"HSE06": 52.0, "DD-r²SCAN": 52.0, "HISS": 54.0, "r²SCAN": 31.0}}, {"charge": 1, "net_spin_μB": 6, "structure_in_HSE06": "One Fe lies 0.73 Å from a 7-fold site of La, with 4 O at 1.90 to 1.92 Å.", "relaxation_energy_eV": {"HSE06": 1.25, "DD-r²SCAN": 1.33, "HISS": 1.37, "r²SCAN": 0.85}, "phonon_energy_meV": {"HSE06": 19, "DD-r²SCAN": 20, "HISS": 21, "r²SCAN": 18}, "Huang_Rhys_factor": {"HSE06": 55.0, "DD-r²SCAN": 57.0, "HISS": 56.0, "r²SCAN": 36.0}}], "electron_capture": {"reaction": "Fe_La(+2) + e⁻ → Fe_La(+1)", "centre": "attractive", "energy_released_eV": {"HSE06": 4.61, "DD-r²SCAN": 4.88, "HISS": 4.76, "r²SCAN": 4.17}, "barrier_rests_on_an_extended_curve_in": "HSE06, DD-r²SCAN and HISS", "barrier_on_the_curves_eV": {"HSE06": "over 2.5", "DD-r²SCAN": "over 2.5", "HISS": "over 2.5", "r²SCAN": "over 2.5"}, "Marcus's_barrier_eV": {"HSE06": "over 2.5", "DD-r²SCAN": "over 2.5", "HISS": 2.46, "r²SCAN": "over 2.5"}, "emitted_light_eV": {"HSE06": 3.36, "DD-r²SCAN": 3.55, "HISS": 3.39, "r²SCAN": 3.32}, "its_width_at_0_K_eV": {"DD-r²SCAN": 0.44, "HISS": 0.46, "r²SCAN": 0.35}, "absorbed_light_that_frees_the_carrier_eV": {"DD-r²SCAN": 5.97, "HISS": 5.89}, "no_cross_section": "No usable electron–phonon coupling was obtained."}, "hole_capture": {"reaction": "Fe_La(+1) + h⁺ → Fe_La(+2)", "centre": "repulsive", "energy_released_eV": {"HSE06": 0.63, "DD-r²SCAN": 1.15, "HISS": 1.13, "r²SCAN": 0.05}, "barrier_rests_on_an_extended_curve_in": "HSE06, DD-r²SCAN and r²SCAN", "barrier_on_the_curves_eV": {"HSE06": 0.06, "DD-r²SCAN": 0.0, "HISS": 0.0}, "Marcus's_barrier_eV": {"HSE06": 0.06, "DD-r²SCAN": 0.0, "HISS": 0.0, "r²SCAN": 0.17}, "emitted_light_eV": {"DD-r²SCAN": 0.07}, "absorbed_light_that_frees_the_carrier_eV": {"HSE06": 1.88, "DD-r²SCAN": 2.48, "HISS": 2.5, "r²SCAN": 0.91}, "no_cross_section": "No usable electron–phonon coupling was obtained."}, "agreement_between_methods": {"the_level_lies": {"in the gap's lower half": "HSE06, DD-r²SCAN, HISS and r²SCAN"}, "the_lower_barrier_on_the_curves_is": {"the hole's": "HSE06, DD-r²SCAN, HISS and r²SCAN"}, "the_electron's_capture_is": {"inverted": "HSE06, DD-r²SCAN, HISS and r²SCAN"}, "the_hole's_capture_is": {"not inverted": "HSE06 and r²SCAN", "inverted": "DD-r²SCAN and HISS"}, "range_of_λ_among_the_hybrids_as_percent_of_its_mean": 9}, "atoms_in_HSE06": {"orbital_that_takes_the_carrier": "By Löwdin's projections at x = 0.43 and one k-point, which can make like atoms differ, it has 70% on O6 (mostly p), 8% on O3 (mostly p) and 5% on La7 (mostly d), and 6% on the half of the atoms that is furthest from the defect.", "bonds_and_near_distances_that_change_most_Å_from_+2_to_+1": ["La3–O3 3.616 → 2.666", "La6–O3 2.852 → 3.583", "O3–O6 2.66 → 3.22", "O3–O5 2.64 → 3.02", "Fe1–O6 3.29 → 3.52", "O1–O3 3.05 → 2.81", "O6–La7 2.636 → 2.416", "O6–La4 2.777 → 2.573", "O8–La3 3.405 → 3.594", "O4–O6 3.10 → 3.26", "O7–La5 2.671 → 2.828"], "columns": "atom | place at x = 0, in Å from the defect's middle | move to x = 1, in Å | moments at x = 0 and 1, in μB | Bader charges likewise", "nearest_atoms": ["Fe1 | 0.00 0.00 0.00 | 0.04 0.03 -0.18 | 4.12 4.11 | 1.80 1.79", "O1 | 0.18 0.10 -1.90 | -0.14 -0.07 -0.20 | 0.19 0.19 | -1.36 -1.35", "O2 | -1.65 0.97 0.00 | 0.07 0.04 -0.01 | 0.19 0.23 | -1.36 -1.35", "O3 | 1.53 0.89 0.72 | 0.12 0.13 -0.73 | 0.43 0.23 | -1.25 -1.35", "O4 | 0.02 -1.91 0.00 | 0.01 0.04 -0.06 | 0.19 0.18 | -1.36 -1.37", "O5 | -0.02 2.45 2.17 | 0.06 -0.04 -0.05 | 0.77 0.82 | -0.91 -0.88", "O6 | 2.12 -1.25 2.18 | 0.20 0.00 0.01 | 0.78 0.00 | -0.91 -1.44", "O7 | -2.20 -1.27 2.23 | -0.05 0.02 -0.05 | 0.00 0.00 | -1.44 -1.44", "La1 | -1.91 1.13 -2.59 | -0.05 0.05 -0.06 | 0.01 0.01 | 2.15 2.14", "La2 | 0.04 -2.21 -2.60 | 0.00 -0.06 -0.05 | 0.01 0.01 | 2.15 2.14", "La3 | 2.05 1.19 -2.85 | -0.01 -0.01 0.20 | 0.01 0.01 | 2.14 2.14", "La4 | 3.99 0.03 0.58 | -0.10 -0.04 -0.01 | 0.01 0.01 | 2.15 2.15", "La5 | -0.08 -2.25 3.53 | 0.11 0.00 0.00 | 0.00 0.00 | 2.16 2.15", "La6 | 1.98 1.13 3.52 | 0.06 -0.07 0.02 | 0.00 0.00 | 2.18 2.16", "La7 | 4.09 -2.28 3.60 | -0.09 0.01 -0.01 | 0.03 0.00 | 2.14 2.14", "O8 | 2.01 1.21 -6.25 | -0.01 -0.05 0.01 | 0.00 0.00 | -1.40 -1.40", "O9 | 6.02 -3.40 4.21 | -0.01 -0.04 0.01 | 0.01 0.00 | -1.39 -1.40"]}, "curves_in_HSE06": {"columns": "x | Q in u½Å | the cell's energy in eV above its own minimum, of Fe_La(+2) | of Fe_La(+1). Brackets mark a point that the curve leaves out, as one charge's electrons are changing their state there or before it, and a dash one that wasn't obtained.", "points": ["-1.15 | -7.02 | 2.656 | (3.835)", "-0.91 | -5.56 | 1.453 | (2.638)", "-0.66 | -4.01 | 0.653 | (1.805)", "-0.38 | -2.33 | 0.190 | (1.273)", "0.00 | 0.00 | 0.000 | (0.944)", "0.14 | 0.87 | 0.020 | 0.735", "0.29 | 1.75 | 0.075 | 0.528", "0.43 | 2.62 | 0.158 | 0.353", "0.57 | 3.49 | 0.264 | 0.210", "0.71 | 4.37 | 0.387 | 0.100", "0.86 | 5.24 | (0.526) | 0.028", "1.00 | 6.11 | (0.665) | 0.000", "1.33 | 8.14 | (0.906) | 0.228", "1.51 | 9.24 | – | 0.671", "1.68 | 10.27 | – | 1.479", "1.83 | 11.16 | – | 2.687"]}, "host_crystal": {"primitive_cell_Å": ["3.9352 0.0000 0.0000", "-1.9676 3.4080 0.0000", "0.0000 0.0000 6.1270"], "supercell_matrix": [[2, 4, 0], [2, -2, 0], [-1, -2, -2]], "nearest_image_Å": 13.6, "means_over_directions_in_r²SCAN": {"optical_permittivity": 4.45, "static_permittivity": 26.2, "mean_longitudinal_optical_phonon_meV": 64}, "masses_of_one_band_and_valley_in_HSE06": {"electron": {"density_of_states": 1.0, "harmonic_mean": 1.0}, "hole": {"density_of_states": 2.3, "harmonic_mean": 1.9}}}, "notes_on_the_results": {"notes_with_values_in_HSE06_unless_they_name_another_method": ["In r²SCAN the search's lowest Fe_La(+2) had a net spin of 3 μB, but that method's values here are at HSE06's spin.", "In r²SCAN the search's lowest Fe_La(+1) had a net spin of 4 μB, but that method's values here are at HSE06's spin.", "In HSE06 and r²SCAN the carrier changes its orbital on the defect between the minima. The curves keep to one orbital, so barriers beyond that change are less sure.", "In HSE06, DD-r²SCAN and r²SCAN an atom moves by over 0.6 Å, so one straight vibration describes the change only roughly.", "With no defect, this host traps two holes in HSE06 as an O–O bond, and this level is little deeper than that, if at all. "]}, "run_times": ["HSE06 relaxation and search for lower electronic states in our DFT code, 3 runs (120 atoms): 36 to 62 s each on one H100.", "HSE06 in our DFT code: both charges' relaxations, the points of both curves, and the searches for lower electronic states (120 atoms): 385 s on one H100.", "HSE06 relaxation of the perfect supercell, and band edges in the primitive cell, in our DFT code (120 atoms): 19 s on one H200.", "HSE06 electron–phonon couplings with the band edges in our DFT code (120 atoms): 259 s on one H100.", "DD-r²SCAN in our DFT code: both charges' relaxations, the points of both curves, and the searches for lower electronic states (120 atoms): 398 s on one H100.", "DD-r²SCAN relaxation of the perfect supercell, and band edges in the primitive cell, in our DFT code (120 atoms): 19 s on one H200.", "HISS in our DFT code: both charges' relaxations, the points of both curves, and the searches for lower electronic states (120 atoms): 367 s on one H100.", "HISS relaxation of the perfect supercell, and band edges in the primitive cell, in our DFT code (120 atoms): 31 s on one H200.", "r²SCAN in our DFT code: both charges' relaxations, the points of both curves, and the searches for lower electronic states (120 atoms): 2,137 s on 32 vCPUs (Intel Xeon).", "r²SCAN relaxation of the perfect supercell, and band edges in the primitive cell, in our DFT code (120 atoms): 18 s on 32 vCPUs (AMD EPYC)."]}